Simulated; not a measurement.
{"formula": "Ba4Nb2O9", "space_group": "P-3m1", "property": "lattice thermal conductivity", "of": {"temperature_K": 300}, "method": {"name": "harmonic phonons by finite displacements in r²SCAN", "program": "Our DFT code for the forces and phonopy 4.13 for the interpolation, with our own scripts for the force constants and sums", "known_error": "In our tests of r²SCAN, 11 of 136 crystals with a measured structure had an imaginary mode, and in 7 crystals whose lowest mode was at 20i to 73i cm⁻¹, VASP's lay within 9 cm⁻¹ of it."}, "notes": ["The remaining notes are on the crystal's structure and ground state.", "In a wide-gap oxide of Ti, V, Nb, Ta, Mo or W, the gap in r²SCAN is typically 0 to 15% below the measured edge of absorption, by our tests."], "caution": "Some of these results are doubtful; see the notes after them.", "structure": {"cell": {"a": 5.941, "c": 8.32}, "sites": [["Ba", "1a", 0, 0, 0], ["Ba", "1b", 0, 0, 0.5], ["Ba", "2d", "1/3", "2/3", 0.2539], ["Nb", "2d", "1/3", "2/3", 0.8375], ["O", "3e", 0.5, 0, 0], ["O", "6i", 0.1747, 0.8253, 0.7251]], "relaxed_in": "r²SCAN", "starting_structure": "a calculated one from the Materials Project"}, "values": {"conductivity_W_per_m_K": null}, "ground_state": {"method": "r²SCAN", "program": "our DFT code", "energy_above_hull_meV_per_atom": 26, "magnetic_order": "none"}, "notes_on_the_results": {"notes": ["No conductivity was calculated, since the Boltzmann equation needs every phonon to be real.", "There are imaginary modes at 4 of the 4 wavevectors that were calculated. The lowest calculated mode is 96i cm⁻¹ at Γ. It has 100% of its kinetic energy on O, and moves the atoms mostly perpendicular to c. O moves furthest. So the crystal would distort at 0 K, unless zero-point motion prevents it. Heat can make such a structure stable, which harmonic phonons can't show.", "The remaining notes are on the crystal's structure and ground state.", "The crystal lies 26 meV per atom above another structure of this formula, one from the Materials Project in space group P6_3/m."]}, "run_times": {"this_property": ["Our DFT code, r²SCAN single point, 17 runs (15 atoms, 4×4×4 k-mesh): 13 to 26 s each on 4 vCPUs (AMD EPYC), summing to 6.9 min.", "Our DFT code, r²SCAN single point, 36 runs (30 atoms, 32 k-points): 15 to 26 s each on 16 vCPUs (AMD EPYC), summing to 12 min.", "Our DFT code, r²SCAN DFPT permittivity and Born charges with their ground state (15 atoms, 36 k-points, further k-points of its own for the field's response): 17 s on 16 vCPUs (AMD EPYC).", "phonopy, phonon spectrum and thermal properties from given force constants (15 atoms): 12 s on 4 vCPUs (Intel Xeon).", "phonopy, phonon density of states from given force constants (15 atoms): 6 s on 4 vCPUs (Intel Xeon).", "Together these used 3.7 vCPU-hours."]}}